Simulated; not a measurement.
{"formula": "YPSe2S2", "space_group": "P-1", "property": "relaxed structure and formation energy", "method": {"name": "r²SCAN+rVV10", "program": "dft", "known_error": "On layered crystals in our tests, it missed measured formation enthalpies by 0.08 eV per atom and volumes by 1.9% on average. Its competing phases and elements may have used any of our builds. Put on one zero, their energies agreed within 0.13 meV per atom in nine of ten, but about one magnetic run in fifty ended in another state."}, "notes": ["A learned potential took the relaxation's first steps, and DFT finished it. No distortion of lower symmetry was looked for, except any that an order of spins or orbitals brings, so the crystal may be unstable against one.", "The hull is built from a list of measured and predicted phases of these elements, in the same method. Most of those were relaxed by a learned potential and then loosely by DFT, which in a few left the potential's cell as it was.", "In our tests the cohesive energies of 22 transition metals missed by 0.4 eV per atom on average, and a compound carries its elements' errors in proportion.", "A label such as Se1 counts that element's sites, in the structure's order.", "The formation energy is relative to hcp Y (ferromagnetic in r²SCAN+rVV10, unlike the real metal; the moments lower that metal by about 40 meV per Y atom), black P (measured enthalpies usually start from red P or else from white P, which lies higher), trigonal Se and orthorhombic S₈.", "The gap in r²SCAN+rVV10 is typically 20 to 30% too narrow, by our tests."], "structure": {"cell": {"a": 6.529, "b": 6.708, "c": 7.061, "alpha": 87.33, "beta": 88.65, "gamma": 82.36}, "sites": [["Y", "2i", 0.2104, 0.2001, 0.0619], ["P", "2i", 0.3, 0.7634, 0.7973], ["Se", "2i", 0.1113, 0.5172, 0.7576], ["Se", "2i", 0.4324, 0.26, 0.3892], ["S", "2i", 0.0848, 0.0139, 0.7453], ["S", "2i", 0.3862, 0.7753, 0.0767]], "relaxed_in": "r²SCAN+rVV10", "before_relaxation": {"source": "a calculated one from the Open Quantum Materials Database", "space_group": "P-1", "cell": {"a": 6.575, "b": 6.755, "c": 7.595, "alpha": 88.71, "beta": 87.98, "gamma": 81.94}, "sites": [["Y", "2i", 0.2083, 0.2015, 0.0567], ["P", "2i", 0.3039, 0.761, 0.8078], ["Se", "2i", 0.1182, 0.5105, 0.7717], ["Se", "2i", 0.4241, 0.261, 0.3664], ["S", "2i", 0.085, 0.0074, 0.7601], ["S", "2i", 0.3851, 0.7796, 0.0685]]}}, "values": {"formation_energy_eV_per_atom": -1.101, "energy_above_hull_meV_per_atom": 13, "cohesive_energy_eV_per_atom": 4.34, "band_gap_eV": 1.7, "gap_is_direct": false, "least_direct_gap_eV": 1.81, "density_g_per_cm3": 3.71, "volume_Å3_per_atom": 25.51, "magnetic_order": "none", "dimensions_of_bonding": 2, "is_polar": false, "nearest_neighbours_Å": {"P–S": 2.07, "P–Se": 2.16, "Y–S": 2.8}, "neighbours": {"Y": "4 S at 2.80 to 2.93 Å and 3 Se (1 at 2.83, 1 at 2.94 and 1 at 2.97 Å)", "P": "2 S at 2.07 Å and 2 Se at 2.16 and 2.22 Å", "Se1": "1 P at 2.22 Å and 2 Y at 2.94 and 2.97 Å", "Se2": "1 P at 2.16 Å and 1 Y at 2.83 Å", "S1": "1 P at 2.07 Å and 2 Y at 2.80 and 2.84 Å", "S2": "1 P at 2.07 Å and 2 Y at 2.81 and 2.93 Å"}, "lowest_mixture_of_other_formulas": [{"formula": "YPS4", "space_group": "I4_1/acd", "share_of_atoms": 0.5, "formation_energy_eV_per_atom": -1.235, "structure_is_from": "the Materials Project"}, {"formula": "YPSe4", "space_group": "P2_1/c", "share_of_atoms": 0.5, "formation_energy_eV_per_atom": -0.992, "structure_is_by_analogy": true}], "energy_above_that_mixture_meV_per_atom": 13}, "notes_on_the_results": {"notes": ["Through its 3 Se and 4 S, Y shares edges with 3 Y and 3 P, and a corner with 1 P. Through its 2 Se and 2 S, P shares edges with 3 Y, and a corner with 1 Y.", "The strongest bonds, judged by their lengths, form layers, and the shortest contact between those is Se–Se at 3.65 Å.", "Another structure of this formula, one from OQMD in space group P-1 too but with its atoms arranged differently, lies 8 meV per atom below the crystal. That structure has a formation energy of −1.109 eV per atom and 24.8 Å³ per atom, and is listed with 12 atoms in its primitive cell. On its own mesh of k-points, that structure's gap is 1.7 eV in r²SCAN+rVV10.", "No moments survive from a start with parallel spins.", "The band gap is indirect, from a point near k = (−0.46, 0.01, 0.21) to a point near k = (0.1, 0.01, 0.28). The least direct gap lies at a point near k = (0.16, 0, 0.42). Here k is in the reciprocal axes of the conventional cell."]}, "run_times": {"relaxation_and_ground_state": ["The learned potential PET-MAD, first guess at the structure, which DFT may not use (12 atoms): 11 s on 4 vCPUs (AMD EPYC).", "r²SCAN+rVV10 single point (12 atoms, 36 k-points, spin-polarised): 8 s on 16 vCPUs (AMD EPYC).", "r²SCAN+rVV10 relaxation, 3 runs (12 atoms): from 8 s (36 k-points, 2 steps) to 15 s (36 k-points, 9 steps) on 16 vCPUs (AMD EPYC), summing to 37 s.", "r²SCAN+rVV10 single point with band energies, 3 runs (12 atoms, 36 k-points): from 8 s (bands at 45 k-points) to 13 s (bands at 132 k-points) on 16 vCPUs (AMD EPYC), summing to 32 s.", "Together these used 21 vCPU-minutes."]}}